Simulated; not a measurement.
{"material": "amorphous SiO₂/largely crystalline HfO₂ with an oxide layer of 75% Zr and 25% Sc", "family": "dipole layers between amorphous silica and largely crystalline hafnia", "design": {"dopant": "Zr", "codopant": "Sc", "share": 25}, "added_cations_1e14_per_cm2": {"Sc": 1.81, "Zr": 5.44}, "method": "Learned potentials made this structure. NEP89 quenched the two films, and PET-MAD relaxed them, and then, with every mass set to 25 u, melted the middle of the stack at 5000 K, held it at 3200 K for 4.5 ps, cooled it to 1400 K in 9 ps and then to 100 K, and relaxed it. r²SCAN at 500 eV (PAW, Γ point, dipole correction) then relaxed it for up to 12 steps, towards 0.12 eV/Å. Atoms tagged 0 stayed where the potentials put them, and those tagged 2 moved as one body. The undoped stacks' and crystalline oxides' values were calculated beforehand in the DFT code, with the same PAW files. A threshold shift is the vacuum step of a blank, which is the same stack with a layer of HfO₂, less this stack's.", "check_against_measurements": "This method missed its check: for six elements, differences between mean shifts were 0.32 V off, where 0.25 was allowed and predicting no change gives 0.44. That supports a large change's direction, and not its size. The other quantities are unchecked. Measured with Sc alone, in other stacks: −0.05 V for a whole film of its oxide, with fixed charge taken out (Adachi et al., ECS Transactions 11(4), 157, 2007). No measured shift was compared for Zr.", "limits": "There is no silicon channel, gate metal or fixed charge, and the layer was put at the interface by hand. The potentials have no explicit long-range electrostatics. PET-MAD's energies favour large dipoles more than r²SCAN's do, so it probably exaggerates differences between layers. The slab's free faces can set its gap. The melt's height is fixed by an assumed volume for each oxide, which the added thickness mostly repeats.", "note": "This is one small glass. Its step scatters from glass to glass by 0.6 to 1.2 V, depending on the layer, so only the mean of many is a prediction. A state's shares are as the DFT code divides it among the atoms, and another division would give other shares.", "zero_of_the_shifts": "The blank only adds HfO₂ to HfO₂, which should shift nothing, yet its vacuum step lies 0.26 ± 0.05 V from that of the stack with no layer, for an unknown cause. So the zero of these shifts is unsure by about that much, and those from the blank were mostly more negative than the measured ones. This layer's mean shift is negative from the blank and positive from the stack with no layer, so the calculation doesn't show which way it moves a threshold.", "threshold_shift_of_all_cells_V": {"mean": -0.095, "standard_error": 0.066, "cells": 127, "mean_from_the_stack_with_no_layer": 0.167}, "r2SCAN": {"vacuum_step_hafnia_less_silica_eV": -1.54, "slab_gap_eV": 4.071, "highest_filled_state_shares": {"O": 0.96, "Si": 0.02, "Hf": 0.01, "Zr": 0.01, "Sc": 0.01}, "lowest_empty_state_shares": {"O": 0.39, "Si": 0.0, "Hf": 0.6, "Zr": 0.0, "Sc": 0.0}, "threshold_shift_V": -0.087, "largest_force_left_eV_per_angstrom": 0.113, "dopants": {"Sc": {"effective_coordination_number": 3.95, "oxygen_bond_angstrom": 2.027, "share_of_its_oxygens_on_Si": 0.67, "share_of_its_oxygens_on_Hf": 0.22}, "Zr": {"effective_coordination_number": 5.28, "oxygen_bond_angstrom": 2.067, "share_of_its_oxygens_on_Si": 0.46, "share_of_its_oxygens_on_Hf": 0.46}}, "Si_O_Si_bridges": 39, "oxygens_on_one_Si": 18, "O_O_bonds": 0}, "structure_from_the_learned_potentials": {"cell_angstrom": [10.5, 10.5, 29.0], "elements": "O O O Si O Si Si Si O O O O O O Si O Si Si O O O O O O Si O Si O O Si Si Si O Si O O O Si Si O O O O O O O O Si O O O Si O Si O O O O O O Si O Si O Si O Si O Si O Si O O O O O O O Hf O O O O O O Hf Hf Hf O Hf O Hf O O Hf O O O O O O O O O O Hf O O Hf O O O O Hf O Hf Hf O O O O Hf O Hf O O Hf O O O Hf Hf O O Hf Hf Hf Hf O Hf Hf O O Hf O O O O Zr O O O O Zr Zr Sc O O O Zr O O Zr O O Sc Zr", "tags": "10100011111111100111100011000101010111110011101110101110000000100111000011211211212212221111122212121121122211221111222221211221111121222221222111111111111111111111111", "positions_angstrom": [[5.573, 7.674, 11.477], [4.009, 0.845, 5.731], [3.903, 1.563, 16.413], [4.506, 9.771, 5.846], [3.148, 3.468, 6.198], [2.521, 4.906, 6.795], [3.126, 5.461, 9.714], [9.046, 2.959, 9.209], [4.694, 10.074, 12.194], [9.508, 5.004, 11.196], [10.299, 1.086, 14.11], [9.336, 8.195, 12.699], [1.712, 4.704, 10.209], [7.27, 9.61, 11.938], [3.504, 2.663, 15.262], [4.399, 2.02, 8.091], [7.486, 9.611, 6.038], [4.706, 1.119, 9.483], [1.998, 2.474, 14.705], [3.345, 0.288, 9.944], [9.754, 0.04, 11.532], [7.993, 0.663, 5.896], [10.472, 0.589, 6.281], [8.596, 8.468, 5.623], [5.87, 8.991, 12.44], [7.185, 5.872, 10.428], [9.773, 7.464, 6.179], [3.448, 8.718, 5.135], [9.188, 4.302, 8.308], [3.27, 10.324, 11.495], [3.411, 1.947, 6.794], [7.875, 4.611, 11.195], [0.634, 7.739, 5.29], [0.383, 4.14, 10.983], [2.069, 1.305, 7.452], [2.384, 8.99, 11.669], [1.668, 6.553, 12.22], [8.786, 9.231, 11.556], [2.732, 5.679, 13.143], [7.849, 3.25, 10.249], [2.666, 6.396, 6.087], [0.243, 10.16, 8.676], [8.765, 8.776, 9.963], [4.678, 5.356, 10.303], [0.598, 3.404, 12.435], [9.349, 5.873, 6.106], [5.77, 10.321, 9.406], [1.86, 7.634, 11.03], [0.539, 7.9, 10.187], [8.902, 1.745, 8.174], [5.028, 2.142, 10.689], [9.834, 4.478, 6.82], [2.897, 7.046, 9.939], [8.951, 1.209, 15.069], [10.421, 2.769, 10.133], [1.863, 9.152, 6.975], [10.144, 7.732, 7.756], [6.03, 9.548, 5.265], [9.42, 3.087, 6.015], [0.948, 4.583, 6.969], [9.185, 1.55, 6.574], [3.348, 5.159, 8.152], [5.758, 6.618, 10.254], [7.209, 9.273, 7.6], [2.166, 7.961, 5.861], [8.652, 8.404, 16.083], [10.146, 8.673, 9.096], [7.029, 4.246, 12.55], [1.078, 0.036, 7.336], [4.611, 9.432, 7.444], [5.838, 8.989, 8.398], [5.655, 7.423, 8.787], [0.088, 2.585, 18.486], [7.658, 0.38, 14.686], [1.714, 4.381, 23.813], [7.374, 6.533, 14.546], [8.697, 9.326, 18.701], [4.153, 0.872, 23.863], [1.904, 5.834, 16.386], [9.322, 0.896, 16.612], [1.75, 2.634, 21.856], [0.554, 4.246, 16.504], [1.713, 0.881, 23.809], [6.966, 7.875, 23.814], [0.562, 0.744, 20.213], [5.591, 4.375, 22.34], [0.343, 4.378, 22.337], [8.259, 6.124, 23.437], [0.847, 4.432, 20.154], [6.956, 2.693, 19.762], [5.882, 2.712, 18.064], [1.793, 6.278, 19.803], [3.182, 7.776, 19.855], [4.156, 4.374, 23.864], [5.591, 0.873, 22.34], [9.404, 0.877, 23.865], [5.797, 8.081, 16.678], [1.752, 9.626, 21.855], [2.393, 0.939, 12.263], [9.407, 4.376, 23.863], [2.977, 0.852, 19.748], [8.246, 1.121, 19.646], [9.722, 2.629, 22.047], [4.648, 2.721, 14.118], [6.157, 7.955, 19.968], [8.257, 9.624, 23.439], [9.727, 9.629, 22.05], [4.474, 2.624, 22.05], [6.995, 9.846, 19.605], [5.81, 4.372, 20.271], [7.001, 6.126, 21.854], [9.725, 6.126, 22.044], [5.686, 5.976, 18.28], [4.651, 4.304, 17.684], [0.616, 7.884, 20.197], [9.76, 4.548, 18.169], [8.256, 2.626, 23.44], [4.476, 9.623, 22.047], [7.002, 9.62, 21.856], [6.966, 4.378, 23.81], [1.715, 7.874, 23.807], [4.431, 1.023, 18.25], [1.752, 6.122, 21.851], [9.838, 0.632, 18.503], [3.945, 6.587, 13.667], [4.476, 6.124, 22.047], [0.34, 0.879, 22.34], [3.668, 9.559, 18.193], [3.364, 3.042, 18.726], [8.308, 4.176, 19.596], [2.071, 9.54, 19.668], [1.718, 2.523, 19.73], [9.407, 7.874, 23.86], [5.703, 0.924, 20.182], [0.343, 7.875, 22.335], [5.594, 7.873, 22.34], [3.007, 6.123, 23.436], [3.006, 2.625, 23.438], [4.156, 7.873, 23.864], [7.071, 6.009, 19.699], [3.007, 9.622, 23.438], [6.999, 2.624, 21.857], [6.963, 0.874, 23.81], [4.371, 7.625, 18.087], [5.916, 8.677, 14.044], [6.224, 10.406, 17.828], [9.518, 5.241, 14.263], [8.363, 4.568, 16.813], [0.505, 1.309, 12.29], [5.746, 4.958, 15.802], [0.72, 9.56, 18.108], [3.32, 4.421, 12.359], [3.522, 7.1, 16.301], [0.345, 3.611, 14.621], [5.326, 6.907, 15.062], [4.97, 3.347, 12.268], [8.805, 2.829, 14.829], [0.404, 7.239, 15.851], [8.73, 6.545, 18.694], [9.318, 7.234, 14.456], [1.748, 5.265, 14.392], [3.355, 4.113, 16.142], [7.583, 4.542, 14.996], [0.637, 6.214, 18.095], [3.12, 5.709, 18.306], [6.956, 9.566, 15.994], [9.887, 7.947, 17.683]]}, "structure_after_r2SCAN": {"cell_angstrom": [10.5, 10.5, 29.0], "elements": "O O O Si O Si Si Si O O O O O O Si O Si Si O O O O O O Si O Si O O Si Si Si O Si O O O Si Si O O O O O O O O Si O O O Si O Si O O O O O O Si O Si O Si O Si O Si O Si O O O O O O O Hf O O O O O O Hf Hf Hf O Hf O Hf O O Hf O O O O O O O O O O Hf O O Hf O O O O Hf O Hf Hf O O O O Hf O Hf O O Hf O O O Hf Hf O O Hf Hf Hf Hf O Hf Hf O O Hf O O O O Zr O O O O Zr Zr Sc O O O Zr O O Zr O O Sc Zr", "tags": "10100011111111100111100011000101010111110011101110101110000000100111000011211211212212221111122212121121122211221111222221211221111121222221222111111111111111111111111", "positions_angstrom": [[5.657, 7.76, 11.435], [4.009, 0.845, 5.731], [3.985, 1.73, 16.294], [4.506, 9.771, 5.846], [3.148, 3.468, 6.198], [2.521, 4.906, 6.795], [3.145, 5.544, 9.692], [9.056, 2.962, 9.204], [4.654, 10.126, 12.14], [9.529, 5.088, 11.123], [10.364, 1.204, 13.949], [9.36, 8.403, 12.582], [1.707, 4.814, 10.14], [7.255, 9.804, 11.82], [3.579, 2.828, 15.158], [4.399, 2.02, 8.091], [7.486, 9.611, 6.038], [4.727, 1.129, 9.464], [2.066, 2.619, 14.64], [3.343, 0.334, 9.888], [9.71, 0.223, 11.359], [7.993, 0.663, 5.896], [10.472, 0.589, 6.281], [8.596, 8.468, 5.623], [5.898, 9.123, 12.342], [7.21, 5.904, 10.368], [9.773, 7.464, 6.179], [3.448, 8.718, 5.135], [9.188, 4.302, 8.308], [3.239, 10.41, 11.445], [3.411, 1.947, 6.794], [7.916, 4.672, 11.147], [0.634, 7.739, 5.29], [0.406, 4.245, 10.922], [2.069, 1.305, 7.452], [2.31, 9.105, 11.596], [1.745, 6.645, 12.153], [8.765, 9.41, 11.447], [2.832, 5.759, 13.027], [7.882, 3.272, 10.263], [2.666, 6.396, 6.087], [0.243, 10.16, 8.676], [8.74, 8.829, 9.904], [4.689, 5.433, 10.302], [0.656, 3.534, 12.366], [9.349, 5.873, 6.106], [5.769, 10.316, 9.402], [1.871, 7.719, 10.957], [0.511, 7.89, 10.16], [8.902, 1.745, 8.174], [5.077, 2.165, 10.645], [9.834, 4.478, 6.82], [2.922, 7.141, 9.869], [9.019, 1.38, 14.886], [10.455, 2.832, 10.11], [1.863, 9.152, 6.975], [10.144, 7.732, 7.756], [6.03, 9.548, 5.265], [9.42, 3.087, 6.015], [0.948, 4.583, 6.969], [9.185, 1.55, 6.574], [3.348, 5.159, 8.152], [5.791, 6.665, 10.247], [7.209, 9.273, 7.6], [2.166, 7.961, 5.861], [8.786, 8.606, 15.907], [10.131, 8.683, 9.077], [7.092, 4.347, 12.518], [1.078, 0.036, 7.336], [4.611, 9.432, 7.444], [5.838, 8.989, 8.398], [5.655, 7.423, 8.787], [0.23, 2.802, 18.297], [7.713, 0.578, 14.499], [1.894, 4.624, 23.611], [7.488, 6.709, 14.403], [8.851, 9.546, 18.52], [4.332, 1.115, 23.661], [2.048, 6.04, 16.226], [9.383, 1.071, 16.432], [1.929, 2.877, 21.654], [0.703, 4.464, 16.381], [1.892, 1.124, 23.607], [7.145, 8.118, 23.612], [0.719, 0.971, 20.015], [5.77, 4.618, 22.138], [0.522, 4.621, 22.135], [8.438, 6.367, 23.235], [1.0, 4.668, 19.959], [7.118, 2.932, 19.564], [6.044, 2.925, 17.869], [1.956, 6.515, 19.609], [3.333, 8.012, 19.68], [4.335, 4.617, 23.662], [5.77, 1.116, 22.139], [9.583, 1.12, 23.663], [5.952, 8.261, 16.526], [1.931, 9.869, 21.653], [2.402, 1.073, 12.178], [9.586, 4.619, 23.661], [3.124, 1.083, 19.576], [8.399, 1.355, 19.44], [9.902, 2.872, 21.845], [4.721, 2.855, 14.014], [6.313, 8.187, 19.788], [8.436, 9.867, 23.237], [9.906, 9.872, 21.848], [4.653, 2.867, 21.848], [7.164, 10.082, 19.414], [5.962, 4.603, 20.068], [7.18, 6.369, 21.652], [9.904, 6.369, 21.842], [5.849, 6.2, 18.102], [4.817, 4.521, 17.513], [0.771, 8.127, 20.001], [9.908, 4.794, 17.994], [8.435, 2.869, 23.238], [4.655, 9.866, 21.845], [7.181, 9.863, 21.654], [7.145, 4.621, 23.608], [1.894, 8.118, 23.605], [4.583, 1.244, 18.102], [1.931, 6.366, 21.649], [9.989, 0.863, 18.304], [4.084, 6.629, 13.52], [4.655, 6.367, 21.845], [0.519, 1.122, 22.138], [3.819, 9.78, 18.025], [3.526, 3.271, 18.573], [8.459, 4.414, 19.42], [2.222, 9.775, 19.467], [1.866, 2.757, 19.533], [9.586, 8.117, 23.658], [5.868, 1.167, 19.997], [0.522, 8.118, 22.133], [5.773, 8.116, 22.138], [3.186, 6.366, 23.234], [3.185, 2.868, 23.236], [4.335, 8.116, 23.662], [7.233, 6.242, 19.498], [3.186, 9.865, 23.236], [7.178, 2.867, 21.655], [7.142, 1.118, 23.608], [4.53, 7.848, 17.917], [6.002, 8.842, 13.94], [6.365, 10.612, 17.659], [9.627, 5.411, 14.126], [8.506, 4.736, 16.655], [0.513, 1.44, 12.115], [5.87, 5.142, 15.659], [0.871, 9.8, 17.902], [3.335, 4.469, 12.239], [3.659, 7.321, 16.133], [0.443, 3.769, 14.522], [5.444, 7.079, 14.915], [5.026, 3.427, 12.173], [8.904, 2.997, 14.661], [0.538, 7.427, 15.669], [8.882, 6.766, 18.478], [9.431, 7.41, 14.302], [1.859, 5.393, 14.284], [3.487, 4.292, 16.005], [7.698, 4.719, 14.834], [0.801, 6.468, 17.92], [3.289, 5.929, 18.143], [7.074, 9.767, 15.846], [10.045, 8.182, 17.487]]}, "run_times": ["melt and quench of 2 cells with the learned potential PET-MAD, 64 runs (167 atoms): 2,352 to 5,204 s each on 4 vCPUs (AMD EPYC, Intel Xeon).", "r²SCAN relaxation, 128 runs (167 atoms): 99 to 1,208 s each on 16 vCPUs (AMD EPYC, Intel Xeon).", "HSE06 single point, 4 runs (167 atoms): 460 to 646 s each on 16 vCPUs (AMD EPYC)."]}